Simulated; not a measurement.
{"formula": "BiTaO4", "space_group": "Pnna", "property": "point defect", "of": {"defect": "Ta on Bi's site"}, "method": {"name": "r²SCAN supercell at one k-point, searched from several starting structures in PBEsol, relaxed in VASP, given its energies by single points in our DFT code, corrected for its size, and set against HSE06's band edges", "program": "VASP 6.6.1 for the supercells' structures, with our DFT code for their energies, our DFT code for the band edges and the permittivity, and pydefect 0.10.1 for the correction", "known_error": "This sort of defect wasn't checked systematically, but donors' levels deeper than 0.1 eV were 0.4 eV from measured ones on average, and anion vacancies' 0.6 eV; formation energies were 0.5 eV off for Schottky and Frenkel pairs, nearly all in halides, and a like calculation of neutral oxygen vacancies was 0.8 eV off. All those tests but the oxygen vacancies' had VASP's energies for the supercells, and not our DFT code's. The cells weren't relaxed again in our DFT code, which would usually change the energies only slightly."}, "notes": ["Charges from +2 to −2 were calculated, in a supercell of 96 atoms whose images lie 11.3 Å apart. There, at one mean-value k-point, away from Γ, VASP relaxed 19 defect structures with PBEsol, and then, with r²SCAN, the best at each charge that the defect held. A relaxation stops, often at its first step in the second functional, once it is predicted to gain under 4 meV more in the first or 8 meV in the second, and that gain is counted. One that runs out of steps may have up to 50 meV left. The size correction (after Kumagai and Oba) uses a static permittivity of 30 to 112 by axis.", "Where Ta has a partly filled d or f shell, its levels are less sure, since r²SCAN misplaces such a shell.", "Each charge's spin was chosen at a k-point that splits degenerate levels, and in PBEsol unless another came close there, so a higher one may be the true one. Only the nearest neighbours are listed, so longer bonds may be left out. In such a compound of Bi and Ta, HSE06's gap may be too wide as well as too narrow, and the levels' depths err with it. The edges' error also passes into the formation energies of charged states, and of those with a shallow or localised carrier.", "The remaining notes are on the crystal's structure and ground state.", "With spin–orbit coupling a gap in r²SCAN is usually too narrow, so it needn't be nearer the real one than the gap without."], "caution": "Some of these results are doubtful; see the notes after them.", "values": {"host_band_gap_eV": 4.45, "stable_charges": null, "transition_levels": [{"charges": "+2/0", "above_valence_band_eV": null, "below_conduction_band_eV": null}, {"charges": "0/-1", "above_valence_band_eV": null, "below_conduction_band_eV": null}, {"charges": "-1/-2", "above_valence_band_eV": 3.71, "below_conduction_band_eV": 0.74}], "formation_energy_with_fermi_level_at_valence_band_top_eV": {"+2": -3.34, "0": null, "-1": 7.49, "-2": 11.2}, "formation_energy_with_fermi_level_in_mid_gap_eV": 1.11, "growth_for_these_energies": {"favours_the_defect": "most", "chemical_potentials_from_elements_at_0_K_eV": {"Ta": -4.69, "Bi": 0.0}, "in_equilibrium_with": ["elemental Bi", "solid BiTa₇O₁₉ from the Materials Project"]}, "opposite_growth": {"chemical_potentials_from_elements_at_0_K_eV": {"Ta": -8.53, "Bi": -1.63}, "in_equilibrium_with": ["O₂ gas at 1000 K and 1 bar", "solid Bi₄Ta₂O₁₁ from the Materials Project"], "adds_to_formation_energy_eV": 2.21}, "unpaired_electrons": {"+2": 0, "0": 0, "-1": 1, "-2": 0}}, "structure": {"cell": {"a": 5.66, "b": 11.801, "c": 4.985}, "sites": [["Bi", "4c", 0.25, 0, 0.2209], ["Ta", "4d", 0.6361, 0.25, 0.25], ["O", "8e", 0.0849, 0.0977, 0.9123], ["O", "8e", 0.1435, 0.6959, 0.0058]], "relaxed_in": "r²SCAN", "starting_structure": "a measured one from the Crystallography Open Database"}, "ground_state": {"method": "r²SCAN", "program": "our DFT code", "energy_above_hull_meV_per_atom": 0, "magnetic_order": "none"}, "notes_on_the_results": {"notes": ["Aligned by the mean electrostatic potential, HSE06's valence-band top lies 0.67 eV below r²SCAN's, and its conduction-band bottom 0.28 eV above r²SCAN's, whose gap is 3.50 eV with the supercell's settings. These values leave out spin–orbit coupling, which narrows the ground state's gap by 0.27 eV. Unless it is said below, a deep level stays put while those edges move, so its depth changes by that edge's shift.", "The formation energies and levels are from single points in our DFT code with r²SCAN, at the same k-point, on the structures that VASP relaxed: the perfect cell's and the defect's at charges of +2, +1, 0, −1 and −2, and also as the trapped electron distorts it. The elements' energies are our DFT code's too, as the chemical potentials are. The structures, the spins, the orbitals that decide which states count and the relaxation that follows a capture are VASP's. So are r²SCAN's own gap and band edges above.", "At a charge of +2, it has 6 O at 1.95 to 2.12 Å, where Bi had 4 O at 2.14 to 2.32 Å, and 2 O atoms have moved 0.7 to 0.8 Å towards the defect's site. At a charge of −1, with one unpaired electron and 69% of the atoms' spin on one Ta, it has 5 O at 1.85 to 2.24 Å, where Bi had 4 O at 2.14 to 2.32 Å, and lies 0.4 Å off the site. At a charge of −2, it has 4 O at 1.81 to 2.09 Å, where Bi had 4 O at 2.14 to 2.32 Å, and lies 0.3 Å off the site, and one Bi atom has moved 1.0 Å towards the defect's site.", "At a charge of 0 it or the atoms near it can rearrange, but the best such structure that was found misses being stable by 0.17 eV where it comes nearest: it has 6 O at 1.86 to 2.27 Å, where Bi had 4 O at 2.14 to 2.32 Å, and 2 O atoms have moved 0.6 to 0.8 Å towards the defect's site.", "The following capture's numbers are only for information, and aren't settled, since the energy of one of its two charges isn't. At a charge of −1 the defect can capture a hole from the valence-band top, which frees 3.44 eV. The atoms then move, by 9.1 amu^½ Å in mass-weighted distance, and give 0.36 eV to phonons, so the emission peaks at 3.08 eV. Of that relaxation, 0.29 eV is the correction for the cell's size, mostly for the ions' polarisation beyond it. The motion and its forces are only those within the cell. They relax too little within the cell for the phonons' energy to be told from noise, but by a classical estimate the band is 0.32 eV wide at half its height at 300 K. As it came, that energy is 183 meV, for a Huang–Rhys factor of 2.0, which is only for information. The two states' parabolas cross 6.5 eV up, which is the classical barrier to capture without light. Any error in HSE06's gap passes into these energies. This capture is at the level (0/−1), 3.44 eV above the valence-band top and 1.01 eV below the conduction-band bottom. That isn't among the levels above, since the state at a charge of 0 misses being stable by 0.17 eV where it comes nearest. In that state, it has 6 O at 1.86 to 2.27 Å, where Bi had 4 O at 2.14 to 2.32 Å, and 2 O atoms have moved 0.6 to 0.8 Å towards the defect's site.", "The closed shell at a charge of 0 came out unstable beside a stable open one, from whose structure it wasn't started. So a lower form or spin of it may have been missed, and its energy and levels aren't settled.", "These numbers aren't settled, and are only for information. The charges that came out stable are +2, −1 and −2. With the Fermi level at the valence-band top, the formation energy came out at 4.05 eV at a charge of 0. Counted from the valence-band top, the runs put the level (+2/−1) at 3.61 eV.", "With the Fermi level at the valence-band top, the formation energy is 0.30 eV at a charge of +1. By these runs that charge is never stable.", "O₂ is taken as no richer than at 1000 K and 1 bar, and all else is at 0 K. With the Fermi level less than 1.67 eV above the valence-band top its energy is below zero, so it would form until it had pushed the Fermi level back.", "The remaining notes are on the crystal's structure and ground state.", "Without spin–orbit coupling, a wide gap in r²SCAN of an oxide of Bi is typically within about 10% of the measured edge of absorption."]}, "run_times": {"this_property": ["Our DFT code, r²SCAN single point, 8 runs: from 12 s (24 atoms, 24 k-points) to 3.0 min (96 atoms, 1 k-point, spin-polarised, charged cell) on 4 vCPUs, summing to 14 min.", "Our DFT code, HSE06 single point with band energies (24 atoms, 18 k-points, bands at 3 k-points): 68 s on 16 vCPUs (AMD EPYC).", "Our DFT code, r²SCAN single point with band energies, 2 runs (24 atoms, 64 k-points): 22 s (bands at 4 k-points) and 28 s (bands at 14 k-points) on 4 vCPUs.", "Our DFT code, r²SCAN DFPT Γ-point phonons, permittivity and Born charges with their ground state (24 atoms, 24 k-points, further k-points of its own for the field's response): 68 s on 16 vCPUs (AMD EPYC).", "Our DFT code, r²SCAN DFPT Γ-point phonons with their ground state (24 atoms, 120 k-points): 2.3 min on 16 vCPUs (AMD EPYC).", "pydefect, finite-size charge corrections, 29 runs: 2 to 6 s each on 4 vCPUs, summing to 93 s.", "Its runs, timed or not, include those on the perfect crystal, and any on an element, but not those behind its hull of competing phases."]}}